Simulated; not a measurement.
{"formula": "Pb2SnAt6", "space_group": "C2/m", "property": "Mössbauer parameters", "of": {"nucleus": "119Sn"}, "method": {"name": "r²SCAN+rVV10", "program": "dft", "known_error": "In our tests its isomer shifts missed 27 measured ones by 0.12 mm/s on average, and its splittings were typically a quarter off, and too large for tin(II)."}, "notes": ["The parameters are for atoms at rest. Velocities are for the γ ray of 23.87 keV. The splitting has the sign of eQVzz, for the excited level's tabulated quadrupole moment Q of −132 mb (Stone, IAEA, INDC(NDS)-0833, 2021).", "The isomer shift is against CaSnO₃ or SnO₂, from the density at the nucleus by a straight line that is fitted to the measured shifts of 27 sites. How well it ranks similar crystals hasn't been tested.", "Spin–orbit coupling is left out, which can move the gradients at and beside Pb, Sn and At. In our tests it moved some heavy elements' by next to nothing, and Bi's in Bi₂Se₃ by over half.", "The remaining notes are on the crystal's structure and ground state.", "Nearly all the compounds of At from which the hull is built are copies of like elements' compounds, so a missing competing phase is likelier than usual.", "Spin–orbit coupling, left out unless a result names it, is strong in At. In our r²SCAN tests it raised four astatides' formation energies by 0.2 eV per At atom, lowered KAtF₄'s by as much, and narrowed the astatides' gaps by up to 0.9 eV.", "The ground state's two gaps alone don't show whether spin–orbit coupling has inverted the bands.", "Without spin–orbit coupling, the gap in r²SCAN+rVV10 of a compound of Pb, Bi or Po can be far wider than the real one, as it is in PbTe and Bi₂Te₃.", "With spin–orbit coupling a gap in r²SCAN+rVV10 is usually too narrow, unless the bands are inverted, so it needn't be nearer the real one than the gap without."], "values": {"sites": {"Sn": {"isomer_shift_mm_per_s": 3.92, "quadrupole_splitting_mm_per_s": -0.02, "Vzz_1e21_V_per_m2": 0.23, "asymmetry": 0.75, "Vzz_axis": "at 89° to its shortest bond (to At)"}}}, "structure": {"cell": {"a": 16.495, "b": 4.588, "c": 10.75, "beta": 103.6}, "sites": [["Pb", "4i", 0.3339, 0, 0.6678], ["Sn", "2a", 0, 0, 0], ["At", "4i", 0.0189, 0, 0.3095], ["At", "4i", 0.3134, 0, 0.3537], ["At", "4i", 0.3561, 0, 0.9817]], "relaxed_in": "r²SCAN+rVV10", "starting_structure": "a guess, made by putting other elements into another crystal's structure, with its cell estimated from like compounds, by learned potentials and a fit to DFT's volumes"}, "ground_state": {"method": "r²SCAN+rVV10", "program": "dft", "energy_above_hull_meV_per_atom": 0, "magnetic_order": "none"}, "notes_on_the_results": {"notes": ["By Löwdin's projections, Sn's valence shell holds 1.98 s and 1.78 p electrons, of which the p orbital along the axis of Vzz holds 0.59 electrons, and the two across it 0.59 each on average. These counts move charge from anions to cations, so they compare only between sites with like neighbours, and to about 0.03 electron. In our tests an imbalance of under 0.2 electron followed the gradient poorly. In a few test crystals an s electron was worth about +3.6 mm/s of shift, and a p electron −0.4."]}, "run_times": {"this_property": ["r²SCAN+rVV10 single point with electric field gradients (9 atoms, 120 k-points): 13 s on 16 vCPUs (Intel Xeon).", "r²SCAN+rVV10 single point (9 atoms, 120 k-points): 28 s on 16 vCPUs (Intel Xeon).", "Together these used 11 vCPU-minutes."]}}